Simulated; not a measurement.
{"formula": "SrCu2Ga5", "space_group": "Immm", "property": "plasma frequency and Fermi velocity", "method": {"name": "r²SCAN", "program": "The DFT code and BoltzTraP2 26.3.1", "known_error": "In our tests on 28 metals, its plasma frequencies missed the measured ones by 13% in the median and were mostly too high, most of all in the magnets Fe and FeSn, at 1.7 and 2.6 times the measured."}, "notes": ["BoltzTraP2 interpolated the bands from 1840 irreducible k-points. The sums over the Fermi surface are at 300 K, without spin–orbit coupling. The plasma frequency is Drude's, unscreened. All electrons are taken to have one mean free path λ, which isn't calculated. Correlations that make electrons heavier are left out."], "values": {"plasma_frequency_eV": 5.48, "rms_fermi_velocity_1e5_m_per_s": 8.7, "resistivity_times_mean_free_path_1e-16_ohm_m2": 14.8, "lowest_plasma_frequency_eV": 4.81, "highest_plasma_frequency_eV": 6.29, "resistivity_times_mean_free_path_along_best_axis_1e-16_ohm_m2": 11.5, "resistivity_times_mean_free_path_along_worst_axis_1e-16_ohm_m2": 18.2}, "structure": {"cell": {"a": 4.059, "b": 7.093, "c": 9.868}, "sites": [["Sr", "2a", 0, 0, 0], ["Cu", "4j", 0.5, 0, 0.2592], ["Ga", "2d", 0.5, 0, 0.5], ["Ga", "8l", 0, 0.1894, 0.3491]], "relaxed_in": "r²SCAN", "starting_structure": "a calculated one from the Alexandria database"}, "ground_state": {"method": "r²SCAN", "program": "dft", "energy_above_hull_meV_per_atom": 43, "magnetic_order": "none"}, "notes_on_the_results": {"notes": ["The plasma frequency is 6.29 eV along a, 5.23 along c and 4.81 along b, with a root mean square of 5.48. On their own k-mesh, these sums have 0.27 states per eV and atom at the Fermi level.", "The resistivity times λ is 11.5 × 10⁻¹⁶ Ω m² along a, 16.3 along c and 18.2 along b, with a harmonic mean of 14.8.", "The remaining notes are on the crystal's structure and ground state.", "The crystal's relaxation began in space group C2/m with 8 atoms in the primitive cell, and ended within 0.03 Å of the higher symmetry of space group Immm."]}, "run_times": {"this_property": ["r²SCAN single point with band energies (8 atoms, 320 k-points, bands at 98 k-points): 19 s on 4 vCPUs (AMD EPYC).", "r²SCAN single point with band energies, 6 runs (8 atoms, 320 k-points): from 10 s (bands at 320 k-points) to 33 s (bands at 1,840 k-points) on 16 vCPUs (AMD EPYC), summing to 1.7 min.", "BoltzTraP2, band interpolation and Boltzmann transport, 4 runs (8 atoms, 4 bands): from 11 s (98 irreducible k-points) to 27 s (1,840 irreducible k-points) on 4 vCPUs (Intel Xeon), summing to 65 s.", "Together these used 33 vCPU-minutes."]}}